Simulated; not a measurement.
{"formula": "Sr3Ca2Pd2", "space_group": "C2/m", "property": "optical response and colour of a metal", "method": {"name": "r²SCAN", "program": "dft", "known_error": "In our tests on 21 metals, its reflectance near 633 nm missed the measured one by 4 percentage points in the median, but by 19 to 28 in copper, TiN and AuAl₂, and in an earlier test by 38 in VN."}, "notes": ["The spectrum is that of independent particles, without local fields or spin–orbit coupling. The free electrons' damping isn't calculated, but taken as 0.1 eV. The transitions between bands are smeared by 0.1 eV, and their lifetimes, which would smooth peaks and dips, are left out.", "A reflectance is a flat surface's at normal incidence, and the colour is that of its mirror reflection in daylight. They and ε are means over polarisations. The film is free-standing and has that mean ε, and the sunlight is AM1.5G. The sphere is far smaller than the wavelength, and a value for a range is a mean over photon energy.", "The lowest plasmon is taken as the first energy at which ε₁ rises through zero with an ε₂ under 2, or under 5 if that zero is sharp. The strongest peak of energy loss can lie far higher."], "values": {"unscreened_plasma_energy_of_free_electrons_eV": 2.36, "least_unscreened_plasma_energy_over_polarisations_eV": 1.92, "polarisation_of_plasmon_and_onset": "in the direction in which the crystal conducts best", "lowest_plasmon_eV": 6.19, "interband_onset_eV": null, "reflectance_percent": {"450 nm": 40, "550 nm": 59, "633 nm": 66, "650 nm": 67}, "permittivity_at_633_nm": {"ε1": -7.6, "ε2": 7.2}, "interband_ε2": {"0.5 eV": 59, "0.75 eV": 50, "1 eV": 40, "1.25 eV": 24, "1.5 eV": 15, "2 eV": 6.8, "3 eV": 4.5, "5 eV": 2.9}, "plasmonic_quality_−ε1/ε2_at_633_nm": 1.1, "colour_CIELAB": {"L*": 81, "a*": -1, "b*": 18, "C*": 18}, "sunlight_absorbed_by_an_opaque_piece_percent": 37, "daylight_through_a_10_nm_film_percent": 54, "width_of_hyperbolic_range_eV": 0.0, "absorption_of_a_small_sphere_in_water_um2_per_um3": {"400 to 700 nm": 46, "700 to 1350 nm": 6.0}, "mean_interband_ε2_from_800_to_2500_nm": 37}, "structure": {"cell": {"a": 13.784, "b": 4.155, "c": 9.031, "beta": 111.23}, "sites": [["Sr", "2a", 0, 0, 0], ["Sr", "4i", 0.1245, 0, 0.4323], ["Ca", "4i", 0.3186, 0, 0.172], ["Pd", "4i", 0.3181, 0, 0.7929]], "relaxed_in": "r²SCAN", "starting_structure": "a calculated one from the Alexandria database"}, "ground_state": {"method": "r²SCAN", "program": "dft", "energy_above_hull_meV_per_atom": 29, "magnetic_order": "none"}, "notes_on_the_results": {"notes": ["The free electrons' plasma energy is 2.36 eV (2.7 nearly perpendicular to the bc plane, 2.4 along b and 1.9 at 6° from c). The plasmon is given for light polarised in the direction in which the crystal conducts best. With the transitions between bands, the lowest plasmon lies at 6.19 eV, where that polarisation's ε₁ rises through zero and ε₂, with the free electrons' part, is 1.8.", "For light polarised in the direction in which the crystal conducts best, the ε₂ of the transitions between bands is already over 1 at 0.3 eV, the lowest energy that is looked at, so no onset is given. A clear window, in which it stays under 1 just above the plasmon, is looked for only where the plasmon lies under 5 eV.", "At 633 nm, by axis, ε is −8.5 + 7.0i at 14° from c, −8.0 + 7.5i at 36° from a and −6.2 + 7.0i along b. Depending on the polarisation, the reflectance runs from 61 to 73%, a contrast of 12 points.", "The absorption of a small sphere of it in water has no strong, clear peak between 0.5 and 5 eV, but rises to 92 μm² per μm³ by 5 eV. The sphere's plasmon needs ε₁ near −3.5 and a small ε₂.", "From 6.65 eV to 7.25 eV, ε₁ is negative for one polarisation and positive for another, and that is the widest of several such stretches. But to count as hyperbolic it has to be larger in size than ε₂ in both, and no such range is 0.05 eV wide. Within that stretch it comes nearest at 6.84 eV, where ε is −0.33 + 1.9i at 4° from a and 0.15 + 1.8i along b."]}, "run_times": {"this_property": ["r²SCAN single point with independent-particle optics (7 atoms, 288 k-points, 144 bands, k·p interpolation between the k-points): 2.1 min on 4 vCPUs (AMD EPYC)."]}}